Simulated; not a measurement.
{"formula": "CaIn2TiO6", "space_group": "R3", "property": "phonon spectrum", "method": {"name": "harmonic phonons by finite displacements in r²SCAN", "program": "The DFT code for the forces and phonopy 4.13 for the interpolation, with our own scripts for the force constants and sums", "known_error": "In our tests of r²SCAN on insulators without moments, the highest optical frequency at Γ, without any longitudinal shift, was typically 1.3% from the measured one (91 crystals) and the entropy at 298 K 1.2% (62), with nine in ten within about 6 and 4%, but one soft polar mode was 30% too low."}, "notes": ["The force constants are from frozen waves at 4 distinct wavevectors, on a superlattice that is at least 10 Å across.", "The LO–TO splitting is from Born charges and ε∞ found by perturbation theory with r²SCAN.", "The optical frequencies at Γ are without the shift of the longitudinal modes.", "The sums over the modes are given whether or not the crystal survives to each temperature, and leave out anharmonicity and thermal expansion.", "An instability between the calculated wavevectors could be missed, as could a weak one to a uniform strain.", "The Debye temperature is that of a Debye spectrum with the same mean frequency, and can lie far from the usual one, which rests on the sound waves.", "The dispersion's lines are in the reciprocal axes of the conventional cell, and run from Γ up to the wave that doubles the primitive cell. A point with * is interpolated, which is least sure for the lowest branches, and can make a real mode imaginary. At ζ = 0 the longitudinal modes have their shift for that direction.", "Wavevectors q are in the reciprocal axes of the conventional cell.", "The remaining notes are on the crystal's structure and ground state.", "In a wide-gap oxide of Ti, V, Nb, Ta, Mo or W, the gap in r²SCAN is typically 0 to 15% below the measured edge of absorption, by our tests."], "structure": {"cell": {"a": 5.449, "c": 14.524}, "sites": [["Ca", "3a", 0, 0, 0], ["In", "3a", 0, 0, 0.2178], ["In", "3a", 0, 0, 0.7209], ["Ti", "3a", 0, 0, 0.5118], ["O", "9b", 0.0282, 0.338, 0.1181], ["O", "9b", 0.0676, 0.6858, 0.2745]], "relaxed_in": "r²SCAN", "starting_structure": "a calculated one from the Alexandria database"}, "values": {"has_imaginary_modes": false, "highest_frequency_cm-1": 675, "optical_frequencies_at_gamma_cm-1": [128, 173, 173, 203, 226, 226, 230, 247, 247, 276, 276, 315, 315, 362, 365, 394, 394, 415, 415, 428, 448, 480, 480, 575, 575, 626, 644], "highest_longitudinal_frequency_at_gamma_cm-1": 675, "frequencies_at_zone_boundary_cm-1": {"q = (1/2, 0, 1/2)": [79, 98, 107, 114, 129, 139, 220, 221, 236, 239, 251, 266, 269, 295, 314, 334, 338, 363, 391, 398, 414, 439, 452, 466, 513, 552, 590, 605, 643, 665], "q = (0, 1/2, 1)": [90, 104, 110, 118, 128, 169, 186, 197, 199, 240, 251, 257, 292, 316, 319, 335, 339, 353, 387, 402, 432, 453, 469, 479, 510, 544, 569, 614, 624, 664], "q = (0, 0, 3/2)": [102, 102, 113, 113, 118, 129, 226, 230, 230, 235, 250, 250, 295, 295, 322, 322, 357, 373, 390, 390, 419, 419, 458, 501, 501, 560, 560, 608, 636, 673]}, "dispersion_cm-1": {"(ζ, 0, 0)": {"ζ = 0": [0, 0, 0, 128, 173, 175, 203, 226, 228, 230, 247, 262, 276, 279, 315, 339, 362, 365, 394, 399, 415, 428, 448, 470, 480, 574, 575, 626, 644, 676], "ζ = 3/4*": [78, 93, 110, 125, 130, 150, 199, 215, 231, 244, 248, 260, 288, 301, 316, 331, 345, 358, 390, 404, 427, 436, 456, 482, 508, 548, 579, 603, 638, 666], "ζ = 3/2": [90, 104, 110, 118, 128, 169, 186, 197, 199, 240, 251, 257, 292, 316, 319, 335, 339, 353, 387, 402, 432, 453, 469, 479, 510, 544, 569, 614, 624, 664]}, "(ζ, ζ, 0)": {"ζ = 0": [0, 0, 0, 128, 173, 175, 203, 226, 228, 230, 247, 262, 276, 279, 315, 339, 362, 365, 394, 399, 415, 428, 448, 470, 480, 574, 575, 626, 644, 676], "ζ = 1/3*": [91, 101, 106, 117, 125, 138, 187, 209, 232, 247, 254, 261, 287, 297, 323, 332, 337, 361, 387, 405, 429, 448, 453, 471, 500, 552, 584, 620, 622, 664], "ζ = 1/2": [90, 104, 110, 118, 128, 169, 186, 197, 199, 240, 251, 257, 292, 316, 319, 335, 339, 353, 387, 402, 432, 453, 469, 479, 510, 544, 569, 614, 624, 664]}, "(0, 0, ζ)": {"ζ = 0": [0, 0, 0, 128, 173, 173, 203, 226, 226, 247, 247, 276, 276, 296, 315, 315, 363, 384, 394, 394, 415, 415, 437, 480, 480, 575, 575, 611, 634, 672], "ζ = 3/4*": [56, 63, 100, 128, 144, 154, 195, 232, 233, 242, 248, 274, 281, 288, 310, 333, 366, 372, 384, 397, 409, 429, 449, 486, 489, 566, 572, 609, 636, 672], "ζ = 3/2": [102, 102, 113, 113, 118, 129, 226, 230, 230, 235, 250, 250, 295, 295, 322, 322, 357, 373, 390, 390, 419, 419, 458, 501, 501, 560, 560, 608, 636, 673]}}, "density_of_states": {"bin_width_cm-1": 40, "percent_of_modes": [0, 2, 10, 8, 3, 9, 10, 7, 11, 6, 6, 8, 4, 3, 4, 6, 4]}, "mean_frequency_cm-1": 338, "mean_frequency_by_element_cm-1": {"Ca": 241, "In": 167, "Ti": 301, "O": 417}, "debye_temperature_of_the_mean_frequency_K": 648, "widest_gap_cm-1": 18, "branch_groups": [{"branches": 6, "range_cm-1": [0, 175], "kinetic_energy_percent": {"In": 71, "O": 13}}, {"branches": 19, "range_cm-1": [183, 524], "kinetic_energy_percent": {"O": 66, "Ca": 13, "Ti": 12}}, {"branches": 4, "range_cm-1": [531, 644], "kinetic_energy_percent": {"O": 93}}, {"branches": 1, "range_cm-1": [662, 675], "kinetic_energy_percent": {"O": 92}}], "zero_point_energy_meV_per_atom": 62.9, "vibrational_free_energy_meV_per_atom": {"50 K": 63, "100 K": 61, "200 K": 53, "298 K": 36, "600 K": -51, "1000 K": -223}, "vibrational_entropy_J_per_K_mol_atoms": {"50 K": 1.1, "100 K": 4.5, "200 K": 12.5, "298 K": 19.6, "600 K": 34.8, "1000 K": 47.0}, "isochoric_heat_capacity_J_per_K_mol_atoms": {"50 K": 2.6, "100 K": 7.7, "200 K": 15.6, "298 K": 19.6, "600 K": 23.4, "1000 K": 24.3}, "isochoric_specific_heat_at_298_K_J_per_g_K": 0.474, "mean_on_site_force_constant_N_per_m": {"Ca": 159, "In": 256, "Ti": 308, "O": 184}, "rms_displacement_along_one_axis_at_298_K_Å": {"Ca": 0.079, "In": 0.069, "Ti": 0.068, "O": 0.08}, "rms_displacement_along_one_axis_at_0_K_Å": {"Ca": 0.046, "In": 0.034, "Ti": 0.039, "O": 0.055}, "rms_displacement_by_axis_at_298_K_Å": {"Ca": {"c": 0.085, "perpendicular to c": 0.076}, "In": {"c": 0.073, "perpendicular to c": 0.067}, "Ti": {"c": 0.07, "perpendicular to c": 0.067}, "O": {"c": 0.083, "perpendicular to c": 0.078}}}, "ground_state": {"method": "r²SCAN", "program": "dft", "energy_above_hull_meV_per_atom": 95, "magnetic_order": "none"}, "notes_on_the_results": {"notes": ["The zone's boundary is listed only where a wave doubles the cell. The softest mode there has 56% of its kinetic energy on In, 23% on O and 10% on Ca. O moves furthest."]}, "run_times": {"this_property": ["r²SCAN single point, 21 runs (10 atoms, 128 k-points): 8 to 32 s each on 4 vCPUs (Intel Xeon), summing to 5.1 min.", "r²SCAN single point, 72 runs (20 atoms, 64 k-points): 5 to 31 s each on 16 vCPUs, summing to 18 min.", "r²SCAN DFPT permittivity and Born charges with their ground state (10 atoms, 98 k-points, further k-points of its own for the field's response): 11 s on 16 vCPUs (Intel Xeon).", "phonopy, phonon spectrum and thermal properties from given force constants (10 atoms): 8 s on 4 vCPUs (AMD EPYC).", "phonopy, phonon density of states from given force constants (10 atoms): 6 s on 4 vCPUs (AMD EPYC).", "phonopy, phonon dispersion from given force constants (10 atoms): 2 s on 4 vCPUs (AMD EPYC).", "Together these used 5.3 vCPU-hours."]}}